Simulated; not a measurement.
{"formula": "Sr2Nb5O9", "space_group": "P4/mmm", "property": "barrier to an atom's migration", "of": {"atom": "O", "mechanism": "interstitial", "path": "the easiest"}, "method": {"name": "r²SCAN in a supercell, on paths from nudged elastic bands in the learned potential PET-OMat", "program": "The DFT code, with UPET 0.3.1 and ASE 3.30 for the paths", "known_error": ""}, "notes": ["The barrier is the least energy, above the lowest form of one isolated interstitial, at which the hops that were found join into an endless path. The energy to make the interstitial, its binding to other defects, and zero-point motion are left out.", "The potential's own figures, the hops' lengths and the size corrections come from structures that the learned potential PET-OMat relaxed and DFT didn't. The potential was trained on PBE.", "Each energy has its own size correction, for the strain between the defect and its periodic copies, which the potential finds in a cell of 256 atoms.", "Within one search, any second potential only recalculates the energies, with no atom moved, and its figures aren't given here.", "An element's sites are numbered in the order in which the structure lists them.", "The search follows a limited number of forms and hops, and can miss a lower path.", "Fixed settings of the search for hops, unless a run says otherwise: BFGS relaxes the defect's forms to 0.015 eV/Å or for 150 steps, whichever comes first. Each hop is first relaxed halfway along, in up to 5 of the roomiest ways past the atoms in between. Only hops that may bear on a barrier, and a few more, get a band, by one of those ways. Another way gets one only if its middle lies below that band's top, so a lower way can be missed. A band starts with 5 to 9 images between its ends, and has springs of 1 eV/Å² and the improved tangent. FIRE moves it to 0.3 eV/Å or for 25 steps, and then, with its top image climbing and looser limits for the others, to 0.04 eV/Å or for 80 steps. A band that passes a resting place is split there. A top image that hasn't settled is then moved on its own, by BFGS. A hop is given up if its ends relax to other places, if over 0.12 eV/Å is left on its top image, or if an atom jumps over 2.2 Å between images. In a larger cell BFGS relaxes each form and saddle to 0.01 eV/Å or for 110 steps, with a saddle kept from moving along its unstable mode, or along its band if none is found. It counts as lost there if its fastest atom's distance to one of its 4 nearest neighbours changes by over 0.3 Å. Any band still running 120 minutes into the search is stopped, and so is any relaxation at 180 minutes.", "Fixed settings of the denser bands in PET-OMat: up to 12 hops that still have no saddle, and may decide the easiest path or the barrier that was asked for, get such bands from two starts, and keep the lower. Those have 7 to 35 images between their ends, whatever number the run has set, and springs of 5 eV/Å². FIRE moves them whole for up to 250 steps, and only then do their top images climb, by BFGS. They are given up 220 minutes into the search, and in this potential the search's other two limits on time are 180 minutes longer than usual.", "Fixed settings of DFT's correction of a hop: it takes up to 10 quasi-Newton steps, which start from the potential's force constants and move no atom over 0.2 Å. They end once the next is predicted to change the energy by under 0.02 eV, or 0.06 after the last that is allowed, and that change is added. A saddle whose first forces reach 0.15 eV/Å (rms) is also tested by a step off it, if any step is left."], "caution": "Some of these results are doubtful; see the notes after them.", "values": {"barrier_eV": 0.57, "path_crosses_the_crystal": "in the ab plane", "hops_calculated_in_DFT": [{"between": "form A and form A", "atoms_move_by_Å": [1.31, 1.08, 1.08], "saddle_above_the_lowest_form_eV": 0.57}], "neighbours_of_the_atom_that_moves_farthest": {"at_the_limiting_saddle": "1 Nb at 1.86 Å and 2 Sr at 2.36 Å", "nearest_other_atom_there": "O at 2.39 Å", "nearest_Nb_there_had_they_not_moved": "2.25 Å"}, "size_correction_in_the_barrier_eV": -0.06, "by_the_learned_potential_alone": {"barrier_eV": 0.55, "energies_along_the_limiting_hop_without_size_correction_eV": [0.0, 0.11, 0.49, 0.61, 0.49, 0.12, 0.0], "limiting_hop_bows_by_Å": 0.0}}, "structure": {"cell": {"a": 4.15, "c": 12.038}, "sites": [["Sr", "2g", 0, 0, 0.1697], ["Nb", "1c", 0.5, 0.5, 0], ["Nb", "2e", 0, 0.5, 0.5], ["Nb", "2h", 0.5, 0.5, 0.3353], ["O", "1b", 0, 0, 0.5], ["O", "2f", 0, 0.5, 0], ["O", "2h", 0.5, 0.5, 0.1612], ["O", "4i", 0, 0.5, 0.3226]], "relaxed_in": "r²SCAN", "starting_structure": "a measured one from the Crystallography Open Database"}, "ground_state": {"method": "r²SCAN", "program": "dft", "energy_above_hull_meV_per_atom": 17, "magnetic_order": "none"}, "notes_on_the_results": {"notes": ["The supercell has 128 atoms and repeats every 11.7 Å, with the crystal's lattice held. The interstitial is neutral, since the crystal is a metal. PET-MAD was tried first, but didn't reach the saddle of a hop that might decide the barrier.", "In PET-OMat the perfect supercell is slightly unstable: relaxed from small random shifts, its atoms end up to 0.26 Å from their sites, and its energy falls by 0.7 meV per atom, or 0.09 eV in all. The hops are those of the distorted supercell, with one of each kind standing for the rest.", "As the potential relaxes it, without DFT, the interstitial can rest in several forms. Form A is a pair of O atoms 2.23 Å apart, in place of one on a site of O2. Form B, which is 0.22 eV higher, is a pair of O atoms 2.25 Å apart, in place of one on a site of O2. Form C, which is 0.35 eV higher, is a pair of O atoms 2.33 Å apart, in place of one on a site of O3.", "On the potential's interstitial and saddle, r²SCAN found forces of 0.24 eV/Å (rms). Relaxing them in r²SCAN moved atoms by up to 0.17 Å. That took 1 step for the interstitial and 2 steps for the saddle.", "Of 8 candidate hops, the potential has a finished band for 3. The search dropped 2 of the 8 beforehand, for lying over about 5 eV halfway or for sliding to another resting place. With no correction for the cell's size, it has the limiting hop's top at 0.61 eV. The lowest hop that this calculation left to the potential is one from form B to form C, in which 3 atoms move together, by 1.17, 1.16 and 1.12 Å, with its top at 0.82 eV. Those with no finished band include one from form A to form C, in which 3 atoms move, by 2.24, 1.16 and 1.15 Å, whose roughly relaxed middle lies at 2.08 eV.", "Joining hops into one network in all three directions takes 2.33 eV, by a calculation that rests partly on structures which only the potential relaxed."]}, "run_times": {"this_property": ["The learned potential PET-MAD, relaxations and nudged elastic bands for an interstitial's hops, then single points of the smaller cell in PET-OMat (129 atoms, at least 16 paths, minima and saddles relaxed again with 257 atoms): 5.2 h on 16 vCPUs (AMD EPYC).", "The learned potential PET-OMat, relaxations and nudged elastic bands for an interstitial's hops, then single points of the smaller cell in PET-MAD (129 atoms, at least 3 paths, minima and saddles relaxed again with 257 atoms): 11 min on 16 vCPUs (AMD EPYC).", "The learned potential PET-OMat, finite-difference Hessian to precondition DFT's steps, 2 runs (129 atoms): 2.1 min each on 4 vCPUs (AMD EPYC).", "r²SCAN single point, 6 runs (129 atoms, 36 k-points): 3.7 to 4.7 min each on 16 vCPUs (AMD EPYC), summing to 26 min.", "Together these used 93 vCPU-hours."]}}